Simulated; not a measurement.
{"material": "amorphous Sb₃₅Ag₇Se₅₈", "nominal_atomic_percent": {"Ag": 7.0, "Sb": 35.0, "Se": 58.0}, "how_its_cells_were_made": "The learned potential PET-MAD-S 1.6 cooled 6 melts of about 100 atoms (starting temperature 1000 to 1200 K) at 8.2 to 9.2 K/ps, under 1 GPa and with its pressure corrected to DFT's, to 45% of their starting temperature, and then to 300 K in a few ps. VASP, in r²SCAN+rVV10 without spin, then relaxed each glass's atoms and volume at 0 K. The melts were cooled under a load, which was chosen to bring six trial glasses near their measured densities. So fast a quench leaves more disorder than a real glass has, and the composition may really crystallise or unmix.", "cell": "Number 3 of 6. One cell's values scatter about the glass's.", "atoms_in_the_cell": {"Ag": 7, "Sb": 35, "Se": 58}, "structure": {"method": "A learned potential's quench, last relaxed in r²SCAN+rVV10 by our DFT code.", "cubic_cell_side_angstrom": 14.173, "positions_angstrom": {"Ag": [[9.87, 4.0, 3.36], [3.48, 8.18, 10.43], [10.84, 11.21, 2.66], [4.75, 0.41, 8.15], [5.94, 6.58, 10.36], [9.33, 9.84, 9.71], [1.47, 11.09, 9.04]], "Sb": [[1.62, 4.96, 3.54], [12.14, 3.7, 6.85], [13.56, 11.84, 7.04], [1.54, 7.87, 6.44], [0.76, 5.32, 11.7], [13.69, 11.65, 0.3], [10.86, 5.01, 10.18], [6.55, 10.61, 12.55], [9.92, 8.58, 13.39], [3.65, 11.6, 5.12], [3.78, 8.19, 0.97], [9.44, 1.07, 2.12], [8.42, 2.6, 12.86], [13.11, 12.68, 10.59], [3.43, 12.01, 0.99], [8.39, 8.04, 2.94], [3.1, 4.26, 8.46], [6.55, 5.99, 13.83], [10.47, 7.18, 6.03], [6.7, 0.49, 4.83], [13.28, 7.98, 8.82], [6.79, 3.25, 8.89], [13.35, 1.24, 4.05], [1.45, 0.96, 7.7], [13.04, 6.04, 0.55], [6.51, 9.87, 7.55], [8.07, 13.9, 9.06], [0.23, 1.89, 0.35], [3.19, 12.06, 11.67], [0.61, 8.88, 2.86], [5.8, 6.52, 6.25], [10.01, 12.66, 13.46], [9.68, 12.68, 6.39], [2.72, 1.54, 11.67], [3.13, 1.41, 4.04]], "Se": [[8.57, 5.96, 4.59], [11.97, 13.35, 1.43], [6.19, 3.4, 13.91], [8.33, 1.65, 7.27], [11.04, 7.64, 10.22], [10.72, 8.73, 3.85], [2.31, 10.22, 13.43], [8.4, 12.76, 4.1], [7.94, 14.08, 0.34], [1.44, 11.32, 2.81], [2.42, 3.08, 13.75], [5.92, 8.9, 5.19], [9.37, 6.62, 0.92], [4.92, 2.89, 7.01], [5.54, 6.49, 2.03], [9.88, 4.76, 7.75], [0.88, 9.01, 10.39], [1.43, 5.93, 1.12], [12.25, 10.89, 12.37], [10.98, 2.22, 5.04], [12.95, 4.07, 12.92], [0.76, 2.72, 5.7], [13.19, 0.17, 7.94], [6.31, 1.15, 10.38], [5.07, 13.19, 12.95], [1.29, 13.73, 12.78], [11.54, 11.41, 8.94], [0.84, 2.5, 10.17], [10.23, 1.13, 9.64], [3.81, 3.7, 2.98], [11.49, 0.43, 11.55], [7.49, 2.42, 3.2], [11.85, 12.26, 5.06], [9.06, 10.16, 7.02], [5.57, 12.48, 6.74], [13.29, 3.24, 2.36], [8.92, 10.52, 0.69], [4.21, 7.0, 12.79], [4.96, 10.42, 10.42], [4.9, 13.86, 2.99], [7.89, 8.4, 11.63], [1.6, 13.23, 5.65], [2.97, 9.95, 7.13], [12.7, 9.43, 1.34], [3.79, 6.8, 8.09], [4.55, 4.21, 10.59], [12.53, 5.72, 5.26], [5.26, 10.26, 1.65], [1.45, 0.44, 2.29], [8.44, 11.96, 11.3], [7.4, 7.2, 8.19], [13.83, 7.5, 12.76], [13.79, 9.29, 5.22], [8.53, 4.93, 11.43], [14.02, 5.53, 9.15], [10.16, 3.13, 0.62], [3.0, 7.16, 4.37], [2.77, 13.28, 9.38]]}}, "density": {"method": "The volume that VASP's r²SCAN+rVV10 gave after the learned potential's quench.", "known_error": "It was about 4% under the measured density in 32 chalcogenide glasses and films.", "g_per_cm3": 5.6}, "thermal_conductivity": {"method": "Calculated by the harmonic theory of Allen and Feldman, in r²SCAN+rVV10 without spin, by our plane-wave PAW DFT code. That relaxed the cell's atoms again at its volume, to 0.003 eV/Å, and found its force constants by perturbation theory, at 420 eV and Γ. They were interpolated to 4×4×4 wavevectors. The long-ranged forces of the Born charges are left out in this cell, where the filled and empty levels at that k-point, which may be a defect's, lie within 0.5 eV, and the levels there are smeared by 0.05 eV. A mode's diffusivity sums its couplings to the others by the heat flux, and we gave that sum's delta function a Gaussian's standard deviation of 0.34 meV, which is four spacings of the lower half of the modes. The modes have Bose–Einstein statistics, and the structure is frozen at every temperature. Anharmonicity, the long free paths of sound waves, any electrons' heat and a film's interfaces are left out.", "known_error": "It usually reads low, and it failed its check on changes. For about 35 chalcogenide glasses and films at room temperature, it gave a median of about 0.75 of the measured value, and 0.6 to 1.15 for eight in ten. Most bulk selenides read about 0.7, as did Ge₂Sb₂Te₅, the best-measured film, while one laboratory's films and two Te-rich glasses mostly read high. It followed the changes among bulk Ge–Ga–Se glasses, but among like tellurides it did worse than assuming none. Other temperatures are unchecked, and many such glasses soften or crystallise below 600 K.", "at_300_k_w_per_m_k": 0.2, "along_x_y_and_z_at_300_k_w_per_m_k": [0.186, 0.198, 0.217], "by_temperature_w_per_m_k": {"100 K": 0.178, "150 K": 0.191, "200 K": 0.196, "250 K": 0.199, "300 K": 0.2, "400 K": 0.202, "500 K": 0.202, "600 K": 0.203}}, "run_times": ["r²SCAN+rVV10 relaxation, perturbation theory and Allen–Feldman sums in our DFT code (100 atoms): 4,087 s on 16 vCPUs (AMD EPYC)."]}